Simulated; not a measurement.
{"material": "amorphous Sm₂O₃ on GaN", "family": "amorphous insulators on GaN and silicon carbide", "design": {"channel": "GaN", "host": "Sm", "guest": null, "share": 0.1, "nitrogen": 0}, "what": "one periodic stack of amorphous Sm₂O₃ and GaN(0001), with two interfaces", "formula": "Ga120Sm40H18N120O69", "method": "Quenched from the melt with the learned potential PET-MAD, and partly relaxed in r²SCAN (our DFT code) with the channel's inner planes held. The barriers use this stack's line-up, HSE06 edges for the channel, and dielectric-dependent PBE0 edges for the vibrating glass. The channel is two mirrored halves, whose backs are capped with hydrogen and face each other across a gap.", "check_against_measurements": {"summary": "Barriers for holes were compared with 18 photoemission values from three groups, mostly of simple oxides on GaN. A change of insulator within one group's values was 0.63 eV off, against 1.03 eV for predicting no change, but among the metal oxides alone it was hardly better than predicting no change. Barriers for electrons failed the same check (1.6 eV off, no better than no change), and oxynitrides, the interface's own dipole and the other properties are unchecked.", "properties": {"barrier for holes": {"bar": "missed, with an error in a change of 0.63 eV, where 0.5 was allowed and predicting no change gives 1.03", "least_change_taken_as_resolved": "0.65 eV"}}, "failed": {"barrier for electrons": "an error in a change of 1.63 eV, against a bar of 0.50 and 1.60 for predicting no change"}}, "known_limit": "Against 12 measured cases on GaN and SiC, ten of this method's conduction edges were within about 0.8 eV, as often high as low. MgO's was about 3 eV too low, and that of an oxide of Al and Ti 1.5 eV too high. So a change in the barrier for electrons between insulators was no better than predicting none. Where our DFT code holds a lanthanide's 4f shell in the core, it uses pslibrary's PAW files with an added f projector. That projector was set by agreement with VASP, so a repeat in VASP isn't wholly independent.", "caveats": ["The learned potential treated Sm as Y. DFT has Sm with its 4f shell in the core, so the edges leave out any 4f levels.", "By our own rule, a cell is partly crystallised if its cations' strongest Bragg peak is over half a perfect crystal's. Glassy ones have 0.15 to 0.4 of it, and some lie between.", "The hybrid's gaps of these glasses can miss those of real films by about 2 eV either way. Silica's is 9.9 eV against a measured 8.9 (Afanas'ev and Stesmans, 2000), and MgO's barriers on GaN are 2.3 eV for holes and 0.1 for electrons, against a measured 1.2 and 2.8 (Supardan and colleagues, 2019)."], "quench_ps": 13.8, "partly_crystallised": false, "strongest_bragg_peak_of_the_cations": 0.436, "barriers_ev": {"electrons": 1.034, "holes": 0.825}, "r2scan_gap_at_one_k_point_ev": 2.069, "largest_force_left_ev_angstrom": 0.15, "structure_from_learned_potential": {"lattice_angstrom": [[9.567, 5.524, 0.0], [-9.567, 5.524, 0.0], [0.0, 0.0, 46.68]], "sites_fractional": [["Ga", 0.001, 0.5, 0.6006], ["Ga", 0.1682, 0.8348, 0.5936], ["Ga", 0.0022, 0.0048, 0.6013], ["Ga", 0.1719, 0.3368, 0.601], ["Ga", 0.3382, 0.6686, 0.6023], ["Ga", 0.3356, 0.1687, 0.6024], ["Ga", 0.5029, 0.5033, 0.6055], ["Ga", 0.6682, 0.8326, 0.6016], ["Ga", 0.4981, 0.993, 0.5999], ["Ga", 0.6686, 0.3402, 0.6024], ["Ga", 0.8366, 0.6682, 0.601], ["Ga", 0.8339, 0.1674, 0.5936], ["N", 0.1688, 0.667, 0.5872], ["N", 0.3353, 0.0025, 0.5865], ["N", 0.1698, 0.1683, 0.5874], ["N", 0.3381, 0.5029, 0.5878], ["N", 0.5028, 0.8313, 0.5863], ["N", 0.5012, 0.3356, 0.5884], ["N", 0.6695, 0.6666, 0.5879], ["N", 0.8342, 0.0006, 0.5865], ["N", 0.6656, 0.1686, 0.5881], ["N", 0.8352, 0.5008, 0.5871], ["N", 0.0017, 0.8373, 0.5867], ["N", 0.0022, 0.3343, 0.5865], ["Ga", 0.1677, 0.6653, 0.5448], ["Ga", 0.3349, 0.0025, 0.5445], ["Ga", 0.1676, 0.1671, 0.5458], ["Ga", 0.3354, 0.5007, 0.5462], ["Ga", 0.5003, 0.8322, 0.5453], ["Ga", 0.5, 0.3347, 0.5465], ["Ga", 0.6657, 0.6655, 0.5462], ["Ga", 0.833, 0.998, 0.5446], ["Ga", 0.665, 0.1676, 0.545], ["Ga", 0.833, 0.4999, 0.5455], ["Ga", 0.9984, 0.8335, 0.5446], ["Ga", 0.0023, 0.3348, 0.5445], ["N", 0.0, 0.5, 0.5317], ["N", 0.1667, 0.8333, 0.5317], ["N", 0.0, 0.0, 0.5317], ["N", 0.1667, 0.3333, 0.5317], ["N", 0.3333, 0.6667, 0.5317], ["N", 0.3333, 0.1667, 0.5317], ["N", 0.5, 0.5, 0.5317], ["N", 0.6667, 0.8333, 0.5317], ["N", 0.5, 0.0, 0.5317], ["N", 0.6667, 0.3333, 0.5317], ["N", 0.8333, 0.6667, 0.5317], ["N", 0.8333, 0.1667, 0.5317], ["Ga", 0.0, 0.5, 0.4898], ["Ga", 0.1667, 0.8333, 0.4898], ["Ga", 0.0, 0.0, 0.4898], ["Ga", 0.1667, 0.3333, 0.4898], ["Ga", 0.3333, 0.6667, 0.4898], ["Ga", 0.3333, 0.1667, 0.4898], ["Ga", 0.5, 0.5, 0.4898], ["Ga", 0.6667, 0.8333, 0.4898], ["Ga", 0.5, 0.0, 0.4898], ["Ga", 0.6667, 0.3333, 0.4898], ["Ga", 0.8333, 0.6667, 0.4898], ["Ga", 0.8333, 0.1667, 0.4898], ["N", 0.1667, 0.6667, 0.4761], ["N", 0.3333, 1.0, 0.4761], ["N", 0.1667, 0.1667, 0.4761], ["N", 0.3333, 0.5, 0.4761], ["N", 0.5, 0.8333, 0.4761], ["N", 0.5, 0.3333, 0.4761], ["N", 0.6667, 0.6667, 0.4761], ["N", 0.8333, 1.0, 0.4761], ["N", 0.6667, 0.1667, 0.4761], ["N", 0.8333, 0.5, 0.4761], ["N", 0.0, 0.8333, 0.4761], ["N", 1.0, 0.3333, 0.4761], ["Ga", 0.1667, 0.6667, 0.4341], ["Ga", 0.3333, 1.0, 0.4341], ["Ga", 0.1667, 0.1667, 0.4341], ["Ga", 0.3333, 0.5, 0.4341], ["Ga", 0.5, 0.8333, 0.4341], ["Ga", 0.5, 0.3333, 0.4341], ["Ga", 0.6667, 0.6667, 0.4341], ["Ga", 0.8333, 1.0, 0.4341], ["Ga", 0.6667, 0.1667, 0.4341], ["Ga", 0.8333, 0.5, 0.4341], ["Ga", 0.0, 0.8333, 0.4341], ["Ga", 1.0, 0.3333, 0.4341], ["N", 0.0, 0.5, 0.4204], ["N", 0.1667, 0.8333, 0.4204], ["N", 0.0, 0.0, 0.4204], ["N", 0.1667, 0.3333, 0.4204], ["N", 0.3333, 0.6667, 0.4204], ["N", 0.3333, 0.1667, 0.4204], ["N", 0.5, 0.5, 0.4204], ["N", 0.6667, 0.8333, 0.4204], ["N", 0.5, 0.0, 0.4204], ["N", 0.6667, 0.3333, 0.4204], ["N", 0.8333, 0.6667, 0.4204], ["N", 0.8333, 0.1667, 0.4204], ["Ga", 0.0, 0.5, 0.3785], ["Ga", 0.1667, 0.8333, 0.3785], ["Ga", 0.0, 0.0, 0.3785], ["Ga", 0.1667, 0.3333, 0.3785], ["Ga", 0.3333, 0.6667, 0.3785], ["Ga", 0.3333, 0.1667, 0.3785], ["Ga", 0.5, 0.5, 0.3785], ["Ga", 0.6667, 0.8333, 0.3785], ["Ga", 0.5, 0.0, 0.3785], ["Ga", 0.6667, 0.3333, 0.3785], ["Ga", 0.8333, 0.6667, 0.3785], ["Ga", 0.8333, 0.1667, 0.3785], ["N", 0.1667, 0.6667, 0.3648], ["N", 0.3333, 1.0, 0.3648], ["N", 0.1667, 0.1667, 0.3648], ["N", 0.3333, 0.5, 0.3648], ["N", 0.5, 0.8333, 0.3648], ["N", 0.5, 0.3333, 0.3648], ["N", 0.6667, 0.6667, 0.3648], ["N", 0.8333, 1.0, 0.3648], ["N", 0.6667, 0.1667, 0.3648], ["N", 0.8333, 0.5, 0.3648], ["N", 0.0, 0.8333, 0.3648], ["N", 1.0, 0.3333, 0.3648], ["H", 0.3333, 1.0, 0.3429], ["H", 0.1667, 0.1667, 0.3429], ["H", 0.3333, 0.5, 0.3429], ["H", 0.5, 0.8333, 0.3429], ["H", 0.6667, 0.6667, 0.3429], ["H", 0.6667, 0.1667, 0.3429], ["H", 0.8333, 0.5, 0.3429], ["H", 0.0, 0.8333, 0.3429], ["H", 1.0, 0.3333, 0.3429], ["Ga", 0.0026, 0.4987, 0.0012], ["Ga", 0.1587, 0.8304, 0.9973], ["Ga", 0.0097, 0.0097, 0.9996], ["Ga", 0.1704, 0.3349, 0.0019], ["Ga", 0.3334, 0.67, 0.9978], ["Ga", 0.3392, 0.1649, 0.0008], ["Ga", 0.4993, 0.4979, 0.9943], ["Ga", 0.6711, 0.8324, 0.998], ["Ga", 0.4982, 0.9984, 0.997], ["Ga", 0.6747, 0.3395, 0.0008], ["Ga", 0.8326, 0.6695, 0.0003], ["Ga", 0.8341, 0.1667, 0.0079], ["N", 0.1676, 0.6687, 0.0134], ["N", 0.3322, 0.9933, 0.0128], ["N", 0.175, 0.1706, 0.0149], ["N", 0.3384, 0.5056, 0.0125], ["N", 0.5042, 0.8357, 0.0115], ["N", 0.5046, 0.3365, 0.0129], ["N", 0.6622, 0.6638, 0.0125], ["N", 0.8363, 0.0, 0.0138], ["N", 0.6642, 0.1639, 0.0135], ["N", 0.839, 0.5055, 0.0146], ["N", 0.9991, 0.8377, 0.0136], ["N", 0.0012, 0.332, 0.0155], ["Ga", 0.1678, 0.6681, 0.055], ["Ga", 0.3327, 0.9982, 0.0548], ["Ga", 0.1678, 0.1668, 0.056], ["Ga", 0.3361, 0.5022, 0.0545], ["Ga", 0.5005, 0.8336, 0.0542], ["Ga", 0.5002, 0.335, 0.0548], ["Ga", 0.665, 0.6651, 0.0545], ["Ga", 0.8337, 0.9975, 0.0562], ["Ga", 0.6638, 0.1658, 0.0562], ["Ga", 0.8343, 0.5013, 0.0559], ["Ga", 0.0005, 0.8336, 0.0552], ["Ga", 0.0019, 0.335, 0.0572], ["N", 0.0, 0.5, 0.0693], ["N", 0.1667, 0.8333, 0.0693], ["N", 0.0, 0.0, 0.0693], ["N", 0.1667, 0.3333, 0.0693], ["N", 0.3333, 0.6667, 0.0693], ["N", 0.3333, 0.1667, 0.0693], ["N", 0.5, 0.5, 0.0693], ["N", 0.6667, 0.8333, 0.0693], ["N", 0.5, 0.0, 0.0693], ["N", 0.6667, 0.3333, 0.0693], ["N", 0.8333, 0.6667, 0.0693], ["N", 0.8333, 0.1667, 0.0693], ["Ga", 0.0, 0.5, 0.1113], ["Ga", 0.1667, 0.8333, 0.1113], ["Ga", 0.0, 0.0, 0.1113], ["Ga", 0.1667, 0.3333, 0.1113], ["Ga", 0.3333, 0.6667, 0.1113], ["Ga", 0.3333, 0.1667, 0.1113], ["Ga", 0.5, 0.5, 0.1113], ["Ga", 0.6667, 0.8333, 0.1113], ["Ga", 0.5, 0.0, 0.1113], ["Ga", 0.6667, 0.3333, 0.1113], ["Ga", 0.8333, 0.6667, 0.1113], ["Ga", 0.8333, 0.1667, 0.1113], ["N", 0.1667, 0.6667, 0.125], ["N", 0.3333, 1.0, 0.125], ["N", 0.1667, 0.1667, 0.125], ["N", 0.3333, 0.5, 0.125], ["N", 0.5, 0.8333, 0.125], ["N", 0.5, 0.3333, 0.125], ["N", 0.6667, 0.6667, 0.125], ["N", 0.8333, 1.0, 0.125], ["N", 0.6667, 0.1667, 0.125], ["N", 0.8333, 0.5, 0.125], ["N", 0.0, 0.8333, 0.125], ["N", 1.0, 0.3333, 0.125], ["Ga", 0.1667, 0.6667, 0.1669], ["Ga", 0.3333, 1.0, 0.1669], ["Ga", 0.1667, 0.1667, 0.1669], ["Ga", 0.3333, 0.5, 0.1669], ["Ga", 0.5, 0.8333, 0.1669], ["Ga", 0.5, 0.3333, 0.1669], ["Ga", 0.6667, 0.6667, 0.1669], ["Ga", 0.8333, 1.0, 0.1669], ["Ga", 0.6667, 0.1667, 0.1669], ["Ga", 0.8333, 0.5, 0.1669], ["Ga", 0.0, 0.8333, 0.1669], ["Ga", 1.0, 0.3333, 0.1669], ["N", 0.0, 0.5, 0.1806], ["N", 0.1667, 0.8333, 0.1806], ["N", 0.0, 0.0, 0.1806], ["N", 0.1667, 0.3333, 0.1806], ["N", 0.3333, 0.6667, 0.1806], ["N", 0.3333, 0.1667, 0.1806], ["N", 0.5, 0.5, 0.1806], ["N", 0.6667, 0.8333, 0.1806], ["N", 0.5, 0.0, 0.1806], ["N", 0.6667, 0.3333, 0.1806], ["N", 0.8333, 0.6667, 0.1806], ["N", 0.8333, 0.1667, 0.1806], ["Ga", 0.0, 0.5, 0.2225], ["Ga", 0.1667, 0.8333, 0.2225], ["Ga", 0.0, 0.0, 0.2225], ["Ga", 0.1667, 0.3333, 0.2225], ["Ga", 0.3333, 0.6667, 0.2225], ["Ga", 0.3333, 0.1667, 0.2225], ["Ga", 0.5, 0.5, 0.2225], ["Ga", 0.6667, 0.8333, 0.2225], ["Ga", 0.5, 0.0, 0.2225], ["Ga", 0.6667, 0.3333, 0.2225], ["Ga", 0.8333, 0.6667, 0.2225], ["Ga", 0.8333, 0.1667, 0.2225], ["N", 0.1667, 0.6667, 0.2363], ["N", 0.3333, 1.0, 0.2363], ["N", 0.1667, 0.1667, 0.2363], ["N", 0.3333, 0.5, 0.2363], ["N", 0.5, 0.8333, 0.2363], ["N", 0.5, 0.3333, 0.2363], ["N", 0.6667, 0.6667, 0.2363], ["N", 0.8333, 1.0, 0.2363], ["N", 0.6667, 0.1667, 0.2363], ["N", 0.8333, 0.5, 0.2363], ["N", 0.0, 0.8333, 0.2363], ["N", 1.0, 0.3333, 0.2363], ["H", 0.3333, 1.0, 0.2581], ["H", 0.1667, 0.1667, 0.2581], ["H", 0.3333, 0.5, 0.2581], ["H", 0.5, 0.8333, 0.2581], ["H", 0.6667, 0.6667, 0.2581], ["H", 0.6667, 0.1667, 0.2581], ["H", 0.8333, 0.5, 0.2581], ["H", 0.0, 0.8333, 0.2581], ["H", 1.0, 0.3333, 0.2581], ["Sm", 0.173, 0.1788, 0.666], ["O", 0.123, 0.0555, 0.9018], ["O", 0.3698, 0.2178, 0.7727], ["Sm", 0.8719, 0.117, 0.6936], ["O", 0.1592, 0.5161, 0.7522], ["O", 0.4244, 0.9174, 0.7037], ["O", 0.8053, 0.1483, 0.7326], ["O", 0.6994, 0.4131, 0.9105], ["O", 0.6287, 0.7766, 0.7787], ["O", 0.7882, 0.7019, 0.9015], ["Sm", 0.2816, 0.8257, 0.9305], ["Sm", 0.2648, 0.7324, 0.728], ["O", 0.6157, 0.4448, 0.7979], ["O", 0.5199, 0.5117, 0.7329], ["Sm", 0.5075, 0.2057, 0.81], ["O", 0.0926, 0.6163, 0.9108], ["Sm", 0.5648, 0.6047, 0.8138], ["Sm", 0.522, 0.1517, 0.6626], ["O", 0.167, 0.3384, 0.6396], ["O", 0.5828, 0.2836, 0.7057], ["O", 0.871, 0.6809, 0.6396], ["O", 0.5159, 0.5098, 0.6441], ["Sm", 0.0029, 0.1442, 0.8821], ["O", 0.3205, 0.6845, 0.9581], ["Sm", 0.5115, 0.8333, 0.6691], ["Sm", 0.533, 0.449, 0.6859], ["O", 0.886, 0.828, 0.7503], ["O", 0.8691, 0.2371, 0.8757], ["O", 0.7899, 0.7173, 0.8241], ["Sm", 0.7428, 0.8039, 0.8662], ["O", 0.3252, 0.2936, 0.699], ["O", 0.899, 0.0046, 0.844], ["Sm", 0.2205, 0.2374, 0.8027], ["O", 0.5295, 0.105, 0.8902], ["O", 0.4171, 0.9781, 0.8207], ["Sm", 0.8445, 0.5169, 0.8105], ["O", 0.0841, 0.6996, 0.811], ["O", 0.877, 0.5192, 0.8558], ["Sm", 0.2075, 0.5847, 0.7991], ["O", 0.7131, 0.2726, 0.8272], ["Sm", 0.8824, 0.5394, 0.9386], ["O", 0.8255, 0.4749, 0.7579], ["Sm", 0.9518, 0.3124, 0.7597], ["O", 0.3341, 0.4802, 0.8081], ["Sm", 0.2928, 0.4636, 0.8608], ["Sm", 0.4406, 0.8729, 0.8621], ["Sm", 0.1718, 0.4929, 0.9363], ["O", 0.2512, 0.8762, 0.8807], ["O", 0.1278, 0.816, 0.9582], ["Sm", 0.2261, 0.2147, 0.9377], ["O", 0.5266, 0.5738, 0.8642], ["O", 0.776, 0.6293, 0.698], ["Sm", 0.8983, 0.8656, 0.9354], ["O", 0.4873, 0.4789, 0.9549], ["O", 0.0024, 0.4726, 0.9626], ["Sm", 0.8676, 0.9115, 0.7999], ["O", 0.9938, 0.0074, 0.64], ["O", 0.5701, 0.1363, 0.7688], ["O", 0.3449, 0.6158, 0.7012], ["O", 0.6849, 0.108, 0.6783], ["O", 0.4131, 0.2821, 0.9065], ["Sm", 0.8639, 0.52, 0.6665], ["Sm", 0.224, 0.8944, 0.7914], ["Sm", 0.6718, 0.7391, 0.7352], ["O", 0.349, 0.7913, 0.7738], ["Sm", 0.5722, 0.9388, 0.7934], ["O", 0.8132, 0.0829, 0.7914], ["O", 0.0947, 0.003, 0.7907], ["O", 0.1133, 0.2775, 0.8407], ["O", 0.8265, 0.6712, 0.9609], ["O", 0.189, 0.3604, 0.9013], ["Sm", 0.172, 0.5067, 0.6676], ["O", 0.0465, 0.6081, 0.6986], ["Sm", 0.5762, 0.5191, 0.9119], ["O", 0.8118, 0.9663, 0.9032], ["Sm", 0.8901, 0.2168, 0.8289], ["O", 0.7102, 0.3446, 0.9628], ["O", 0.1661, 0.337, 0.9633], ["Sm", 0.094, 0.0244, 0.7419], ["O", 0.5048, 0.0066, 0.9556], ["Sm", 0.6351, 0.9462, 0.9286], ["O", 0.0032, 0.4915, 0.6394], ["O", 0.0803, 0.3143, 0.6959], ["Sm", 0.5373, 0.217, 0.936], ["Sm", 0.2667, 0.4113, 0.729], ["O", 0.4775, 0.9717, 0.638], ["O", 0.3436, 0.2052, 0.8368], ["Sm", 0.0873, 0.6681, 0.8657], ["Sm", 0.5955, 0.1006, 0.7241], ["O", 0.9861, 0.4075, 0.8019], ["O", 0.7073, 0.8552, 0.959], ["O", 0.1505, 0.8489, 0.7444], ["O", 0.0329, 0.0431, 0.9611], ["Sm", 0.5762, 0.3625, 0.7528], ["O", 0.1117, 0.2342, 0.7577], ["O", 0.0102, 0.0116, 0.6974], ["O", 0.6816, 0.843, 0.6402], ["O", 0.466, 0.8038, 0.9037], ["Sm", 0.7286, 0.3105, 0.874], ["Sm", 0.3165, 0.1029, 0.8779], ["O", 0.2588, 0.6389, 0.8492], ["O", 0.3532, 0.1547, 0.9617], ["O", 0.6756, 0.3472, 0.6423], ["O", 0.3366, 0.6729, 0.641], ["Sm", 0.9372, 0.6626, 0.7329], ["Sm", 0.84, 0.8289, 0.6669], ["O", 0.5886, 0.8418, 0.8347], ["O", 0.3373, 0.1573, 0.6418], ["O", 0.6986, 0.8642, 0.6979]]}, "structure_after_r2scan": {"lattice_angstrom": [[9.567, 5.524, 0.0], [-9.567, 5.524, 0.0], [0.0, 0.0, 46.68]], "sites_fractional": [["Ga", 0.9937, 0.4949, 0.6009], ["Ga", 0.1646, 0.8313, 0.594], ["Ga", 0.9995, 0.0025, 0.6005], ["Ga", 0.1664, 0.3331, 0.6006], ["Ga", 0.3306, 0.6643, 0.6005], ["Ga", 0.3327, 0.1654, 0.6008], ["Ga", 0.4963, 0.5019, 0.6041], ["Ga", 0.6675, 0.8294, 0.6004], ["Ga", 0.5005, 0.9922, 0.5997], ["Ga", 0.6613, 0.3375, 0.6019], ["Ga", 0.8309, 0.6595, 0.6023], ["Ga", 0.8315, 0.1668, 0.5938], ["N", 0.161, 0.6625, 0.5866], ["N", 0.3343, 0.9977, 0.5868], ["N", 0.1671, 0.1659, 0.5868], ["N", 0.3313, 0.4994, 0.5869], ["N", 0.4999, 0.8279, 0.5861], ["N", 0.4954, 0.3344, 0.5875], ["N", 0.6669, 0.6623, 0.5875], ["N", 0.8321, 0.0001, 0.5861], ["N", 0.6638, 0.1685, 0.5875], ["N", 0.8299, 0.4958, 0.5867], ["N", 0.997, 0.8321, 0.5874], ["N", 0.9993, 0.3323, 0.586], ["Ga", 0.1663, 0.6646, 0.5447], ["Ga", 0.3347, 0.0015, 0.5447], ["Ga", 0.1672, 0.1672, 0.5455], ["Ga", 0.3343, 0.4999, 0.5458], ["Ga", 0.5001, 0.832, 0.5451], ["Ga", 0.4995, 0.3348, 0.5461], ["Ga", 0.6659, 0.6647, 0.5462], ["Ga", 0.8329, 0.9985, 0.5445], ["Ga", 0.6652, 0.168, 0.545], ["Ga", 0.8325, 0.4996, 0.5456], ["Ga", 0.9974, 0.8326, 0.5451], ["Ga", 0.0018, 0.3347, 0.5445], ["N", 0.0, 0.5, 0.5317], ["N", 0.1667, 0.8333, 0.5317], ["N", 0.0, 0.0, 0.5317], ["N", 0.1667, 0.3333, 0.5317], ["N", 0.3333, 0.6667, 0.5317], ["N", 0.3333, 0.1667, 0.5317], ["N", 0.5, 0.5, 0.5317], ["N", 0.6667, 0.8333, 0.5317], ["N", 0.5, 0.0, 0.5317], ["N", 0.6667, 0.3333, 0.5317], ["N", 0.8333, 0.6667, 0.5317], ["N", 0.8333, 0.1667, 0.5317], ["Ga", 0.0, 0.5, 0.4898], ["Ga", 0.1667, 0.8333, 0.4898], ["Ga", 0.0, 0.0, 0.4898], ["Ga", 0.1667, 0.3333, 0.4898], ["Ga", 0.3333, 0.6667, 0.4898], ["Ga", 0.3333, 0.1667, 0.4898], ["Ga", 0.5, 0.5, 0.4898], ["Ga", 0.6667, 0.8333, 0.4898], ["Ga", 0.5, 0.0, 0.4898], ["Ga", 0.6667, 0.3333, 0.4898], ["Ga", 0.8333, 0.6667, 0.4898], ["Ga", 0.8333, 0.1667, 0.4898], ["N", 0.1667, 0.6667, 0.4761], ["N", 0.3333, 1.0, 0.4761], ["N", 0.1667, 0.1667, 0.4761], ["N", 0.3333, 0.5, 0.4761], ["N", 0.5, 0.8333, 0.4761], ["N", 0.5, 0.3333, 0.4761], ["N", 0.6667, 0.6667, 0.4761], ["N", 0.8333, 1.0, 0.4761], ["N", 0.6667, 0.1667, 0.4761], ["N", 0.8333, 0.5, 0.4761], ["N", 0.0, 0.8333, 0.4761], ["N", 1.0, 0.3333, 0.4761], ["Ga", 0.1667, 0.6667, 0.4341], ["Ga", 0.3333, 1.0, 0.4341], ["Ga", 0.1667, 0.1667, 0.4341], ["Ga", 0.3333, 0.5, 0.4341], ["Ga", 0.5, 0.8333, 0.4341], ["Ga", 0.5, 0.3333, 0.4341], ["Ga", 0.6667, 0.6667, 0.4341], ["Ga", 0.8333, 1.0, 0.4341], ["Ga", 0.6667, 0.1667, 0.4341], ["Ga", 0.8333, 0.5, 0.4341], ["Ga", 0.0, 0.8333, 0.4341], ["Ga", 1.0, 0.3333, 0.4341], ["N", 0.0, 0.5, 0.4204], ["N", 0.1667, 0.8333, 0.4204], ["N", 0.0, 0.0, 0.4204], ["N", 0.1667, 0.3333, 0.4204], ["N", 0.3333, 0.6667, 0.4204], ["N", 0.3333, 0.1667, 0.4204], ["N", 0.5, 0.5, 0.4204], ["N", 0.6667, 0.8333, 0.4204], ["N", 0.5, 0.0, 0.4204], ["N", 0.6667, 0.3333, 0.4204], ["N", 0.8333, 0.6667, 0.4204], ["N", 0.8333, 0.1667, 0.4204], ["Ga", 0.0, 0.5, 0.3785], ["Ga", 0.1667, 0.8333, 0.3785], ["Ga", 0.0, 0.0, 0.3785], ["Ga", 0.1667, 0.3333, 0.3785], ["Ga", 0.3333, 0.6667, 0.3785], ["Ga", 0.3333, 0.1667, 0.3785], ["Ga", 0.5, 0.5, 0.3785], ["Ga", 0.6667, 0.8333, 0.3785], ["Ga", 0.5, 0.0, 0.3785], ["Ga", 0.6667, 0.3333, 0.3785], ["Ga", 0.8333, 0.6667, 0.3785], ["Ga", 0.8333, 0.1667, 0.3785], ["N", 0.1667, 0.6667, 0.3648], ["N", 0.3333, 1.0, 0.3648], ["N", 0.1667, 0.1667, 0.3648], ["N", 0.3333, 0.5, 0.3648], ["N", 0.5, 0.8333, 0.3648], ["N", 0.5, 0.3333, 0.3648], ["N", 0.6667, 0.6667, 0.3648], ["N", 0.8333, 1.0, 0.3648], ["N", 0.6667, 0.1667, 0.3648], ["N", 0.8333, 0.5, 0.3648], ["N", 0.0, 0.8333, 0.3648], ["N", 1.0, 0.3333, 0.3648], ["H", 0.3333, 1.0, 0.3429], ["H", 0.1667, 0.1667, 0.3429], ["H", 0.3333, 0.5, 0.3429], ["H", 0.5, 0.8333, 0.3429], ["H", 0.6667, 0.6667, 0.3429], ["H", 0.6667, 0.1667, 0.3429], ["H", 0.8333, 0.5, 0.3429], ["H", 0.0, 0.8333, 0.3429], ["H", 1.0, 0.3333, 0.3429], ["Ga", 0.0053, 0.501, 0.0015], ["Ga", 0.155, 0.8298, 0.9992], ["Ga", 0.0085, 0.0122, 0.001], ["Ga", 0.1694, 0.3381, 0.0024], ["Ga", 0.3377, 0.6773, 0.9992], ["Ga", 0.3388, 0.162, 0.0016], ["Ga", 0.4966, 0.4965, 0.9956], ["Ga", 0.671, 0.8312, 0.0005], ["Ga", 0.4999, 0.9978, 0.9993], ["Ga", 0.6784, 0.3407, 0.0018], ["Ga", 0.8292, 0.6671, 0.0007], ["Ga", 0.8332, 0.1677, 0.0076], ["N", 0.1696, 0.6716, 0.0141], ["N", 0.3307, 0.9912, 0.0138], ["N", 0.1773, 0.1739, 0.0151], ["N", 0.3381, 0.5087, 0.0131], ["N", 0.5071, 0.8374, 0.0137], ["N", 0.5051, 0.335, 0.013], ["N", 0.6601, 0.6606, 0.0137], ["N", 0.8359, 0.0017, 0.0147], ["N", 0.6644, 0.1649, 0.0147], ["N", 0.8418, 0.5076, 0.0151], ["N", 0.9952, 0.8377, 0.0142], ["N", 0.9999, 0.3328, 0.0158], ["Ga", 0.1679, 0.6683, 0.0554], ["Ga", 0.3325, 0.9979, 0.0554], ["Ga", 0.1683, 0.1676, 0.0561], ["Ga", 0.336, 0.5027, 0.0548], ["Ga", 0.5007, 0.8337, 0.0552], ["Ga", 0.5004, 0.3348, 0.0549], ["Ga", 0.6648, 0.6646, 0.0551], ["Ga", 0.8335, 0.9983, 0.0565], ["Ga", 0.6643, 0.1659, 0.0565], ["Ga", 0.8349, 0.5018, 0.0561], ["Ga", 0.9995, 0.8334, 0.0555], ["Ga", 0.0014, 0.3348, 0.0571], ["N", 0.0, 0.5, 0.0693], ["N", 0.1667, 0.8333, 0.0693], ["N", 0.0, 0.0, 0.0693], ["N", 0.1667, 0.3333, 0.0693], ["N", 0.3333, 0.6667, 0.0693], ["N", 0.3333, 0.1667, 0.0693], ["N", 0.5, 0.5, 0.0693], ["N", 0.6667, 0.8333, 0.0693], ["N", 0.5, 0.0, 0.0693], ["N", 0.6667, 0.3333, 0.0693], ["N", 0.8333, 0.6667, 0.0693], ["N", 0.8333, 0.1667, 0.0693], ["Ga", 0.0, 0.5, 0.1113], ["Ga", 0.1667, 0.8333, 0.1113], ["Ga", 0.0, 0.0, 0.1113], ["Ga", 0.1667, 0.3333, 0.1113], ["Ga", 0.3333, 0.6667, 0.1113], ["Ga", 0.3333, 0.1667, 0.1113], ["Ga", 0.5, 0.5, 0.1113], ["Ga", 0.6667, 0.8333, 0.1113], ["Ga", 0.5, 0.0, 0.1113], ["Ga", 0.6667, 0.3333, 0.1113], ["Ga", 0.8333, 0.6667, 0.1113], ["Ga", 0.8333, 0.1667, 0.1113], ["N", 0.1667, 0.6667, 0.125], ["N", 0.3333, 1.0, 0.125], ["N", 0.1667, 0.1667, 0.125], ["N", 0.3333, 0.5, 0.125], ["N", 0.5, 0.8333, 0.125], ["N", 0.5, 0.3333, 0.125], ["N", 0.6667, 0.6667, 0.125], ["N", 0.8333, 1.0, 0.125], ["N", 0.6667, 0.1667, 0.125], ["N", 0.8333, 0.5, 0.125], ["N", 0.0, 0.8333, 0.125], ["N", 1.0, 0.3333, 0.125], ["Ga", 0.1667, 0.6667, 0.1669], ["Ga", 0.3333, 1.0, 0.1669], ["Ga", 0.1667, 0.1667, 0.1669], ["Ga", 0.3333, 0.5, 0.1669], ["Ga", 0.5, 0.8333, 0.1669], ["Ga", 0.5, 0.3333, 0.1669], ["Ga", 0.6667, 0.6667, 0.1669], ["Ga", 0.8333, 1.0, 0.1669], ["Ga", 0.6667, 0.1667, 0.1669], ["Ga", 0.8333, 0.5, 0.1669], ["Ga", 0.0, 0.8333, 0.1669], ["Ga", 1.0, 0.3333, 0.1669], ["N", 0.0, 0.5, 0.1806], ["N", 0.1667, 0.8333, 0.1806], ["N", 0.0, 0.0, 0.1806], ["N", 0.1667, 0.3333, 0.1806], ["N", 0.3333, 0.6667, 0.1806], ["N", 0.3333, 0.1667, 0.1806], ["N", 0.5, 0.5, 0.1806], ["N", 0.6667, 0.8333, 0.1806], ["N", 0.5, 0.0, 0.1806], ["N", 0.6667, 0.3333, 0.1806], ["N", 0.8333, 0.6667, 0.1806], ["N", 0.8333, 0.1667, 0.1806], ["Ga", 0.0, 0.5, 0.2225], ["Ga", 0.1667, 0.8333, 0.2225], ["Ga", 0.0, 0.0, 0.2225], ["Ga", 0.1667, 0.3333, 0.2225], ["Ga", 0.3333, 0.6667, 0.2225], ["Ga", 0.3333, 0.1667, 0.2225], ["Ga", 0.5, 0.5, 0.2225], ["Ga", 0.6667, 0.8333, 0.2225], ["Ga", 0.5, 0.0, 0.2225], ["Ga", 0.6667, 0.3333, 0.2225], ["Ga", 0.8333, 0.6667, 0.2225], ["Ga", 0.8333, 0.1667, 0.2225], ["N", 0.1667, 0.6667, 0.2363], ["N", 0.3333, 1.0, 0.2363], ["N", 0.1667, 0.1667, 0.2363], ["N", 0.3333, 0.5, 0.2363], ["N", 0.5, 0.8333, 0.2363], ["N", 0.5, 0.3333, 0.2363], ["N", 0.6667, 0.6667, 0.2363], ["N", 0.8333, 1.0, 0.2363], ["N", 0.6667, 0.1667, 0.2363], ["N", 0.8333, 0.5, 0.2363], ["N", 0.0, 0.8333, 0.2363], ["N", 1.0, 0.3333, 0.2363], ["H", 0.3333, 1.0, 0.2581], ["H", 0.1667, 0.1667, 0.2581], ["H", 0.3333, 0.5, 0.2581], ["H", 0.5, 0.8333, 0.2581], ["H", 0.6667, 0.6667, 0.2581], ["H", 0.6667, 0.1667, 0.2581], ["H", 0.8333, 0.5, 0.2581], ["H", 0.0, 0.8333, 0.2581], ["H", 1.0, 0.3333, 0.2581], ["Sm", 0.1774, 0.176, 0.6659], ["O", 0.112, 0.045, 0.9056], ["O", 0.3556, 0.2227, 0.7694], ["Sm", 0.8775, 0.1172, 0.6884], ["O", 0.1593, 0.5227, 0.7506], ["O", 0.4459, 0.9363, 0.6989], ["O", 0.806, 0.1139, 0.7314], ["O", 0.6992, 0.404, 0.9118], ["O", 0.633, 0.7786, 0.7789], ["O", 0.8207, 0.695, 0.901], ["Sm", 0.269, 0.8494, 0.9316], ["Sm", 0.2751, 0.7413, 0.7265], ["O", 0.6116, 0.4423, 0.796], ["O", 0.5184, 0.5249, 0.7322], ["Sm", 0.4942, 0.2034, 0.8072], ["O", 0.1014, 0.6297, 0.9116], ["Sm", 0.5649, 0.6051, 0.8136], ["Sm", 0.5049, 0.1403, 0.6639], ["O", 0.1501, 0.3274, 0.639], ["O", 0.602, 0.3077, 0.7033], ["O", 0.849, 0.6477, 0.6408], ["O", 0.4844, 0.518, 0.6424], ["Sm", 0.9927, 0.1464, 0.886], ["O", 0.3504, 0.7225, 0.9599], ["Sm", 0.5041, 0.8066, 0.6659], ["Sm", 0.5328, 0.4615, 0.6835], ["O", 0.8954, 0.8318, 0.751], ["O", 0.8337, 0.2107, 0.8783], ["O", 0.8006, 0.7095, 0.8241], ["Sm", 0.7537, 0.7969, 0.8667], ["O", 0.3343, 0.2784, 0.7014], ["O", 0.9114, 0.0086, 0.845], ["Sm", 0.2021, 0.2385, 0.8054], ["O", 0.506, 0.0597, 0.8974], ["O", 0.4132, 0.9732, 0.8228], ["Sm", 0.8381, 0.5085, 0.8091], ["O", 0.0737, 0.6961, 0.8106], ["O", 0.8646, 0.4861, 0.8555], ["Sm", 0.2053, 0.585, 0.7991], ["O", 0.6974, 0.2553, 0.8252], ["Sm", 0.8909, 0.5429, 0.9379], ["O", 0.8212, 0.4546, 0.7557], ["Sm", 0.9448, 0.3089, 0.7576], ["O", 0.3304, 0.4807, 0.8108], ["Sm", 0.3026, 0.4844, 0.8644], ["Sm", 0.4324, 0.8598, 0.864], ["Sm", 0.2081, 0.5237, 0.9356], ["O", 0.2398, 0.8751, 0.8821], ["O", 0.1059, 0.8136, 0.9603], ["Sm", 0.2314, 0.224, 0.9401], ["O", 0.541, 0.5673, 0.8649], ["O", 0.7712, 0.6271, 0.7002], ["Sm", 0.9023, 0.8651, 0.9372], ["O", 0.4696, 0.4639, 0.9564], ["O", 0.0299, 0.4974, 0.9634], ["Sm", 0.8706, 0.9089, 0.7989], ["O", 0.9953, 0.006, 0.639], ["O", 0.5561, 0.1252, 0.7668], ["O", 0.3555, 0.6185, 0.6988], ["O", 0.7474, 0.2094, 0.6777], ["O", 0.4211, 0.2793, 0.9068], ["Sm", 0.8296, 0.4607, 0.6709], ["Sm", 0.2237, 0.8937, 0.7916], ["Sm", 0.6826, 0.7545, 0.7337], ["O", 0.3539, 0.7915, 0.7729], ["Sm", 0.5747, 0.9423, 0.7938], ["O", 0.8175, 0.0859, 0.7913], ["O", 0.1005, 0.0057, 0.7912], ["O", 0.1096, 0.2904, 0.8458], ["O", 0.8075, 0.6561, 0.9618], ["O", 0.1924, 0.3577, 0.9035], ["Sm", 0.1604, 0.5025, 0.6675], ["O", 0.0486, 0.6005, 0.6982], ["Sm", 0.5824, 0.5182, 0.9132], ["O", 0.7875, 0.9414, 0.9054], ["Sm", 0.8852, 0.2171, 0.8303], ["O", 0.7271, 0.3418, 0.9647], ["O", 0.1655, 0.35, 0.9643], ["Sm", 0.1176, 0.0431, 0.7411], ["O", 0.5129, 0.0045, 0.9594], ["Sm", 0.5865, 0.8858, 0.9311], ["O", 0.9787, 0.4665, 0.6391], ["O", 0.0896, 0.3098, 0.6976], ["Sm", 0.5439, 0.2073, 0.9386], ["Sm", 0.2721, 0.4131, 0.7307], ["O", 0.5146, 0.9835, 0.6379], ["O", 0.3368, 0.2045, 0.8368], ["Sm", 0.0653, 0.6688, 0.8661], ["Sm", 0.615, 0.1159, 0.7226], ["O", 0.9848, 0.4041, 0.8012], ["O", 0.7021, 0.8396, 0.9619], ["O", 0.1613, 0.8551, 0.7432], ["O", 0.0287, 0.0542, 0.9632], ["Sm", 0.5672, 0.3658, 0.7495], ["O", 0.1091, 0.2393, 0.7596], ["O", 0.0199, 0.0034, 0.6965], ["O", 0.6887, 0.8377, 0.6386], ["O", 0.4257, 0.7169, 0.9019], ["Sm", 0.6925, 0.2849, 0.8736], ["Sm", 0.3001, 0.0979, 0.8783], ["O", 0.2461, 0.6443, 0.8493], ["O", 0.346, 0.1341, 0.9628], ["O", 0.6401, 0.3443, 0.6408], ["O", 0.313, 0.6743, 0.6386], ["Sm", 0.9414, 0.66, 0.733], ["Sm", 0.8502, 0.8202, 0.6661], ["O", 0.5886, 0.8321, 0.8356], ["O", 0.3305, 0.1433, 0.6397], ["O", 0.7029, 0.8727, 0.6943]]}, "definitions": "The barrier for holes is the channel's valence edge less the insulator's, and that for electrons is the insulator's conduction edge less the channel's. By our own rule, the glass's valence edge passes over one filled level for every 20 anions, which in oxides usually puts it 0.2 to 0.7 eV under the highest, and with nitrogen can put it further. Its conduction edge passes over up to as many empty levels that are spread over fewer than ten atoms.", "run_times": ["r²SCAN and HSE06 on the channel's crystal in our DFT code (4 atoms): 11 s on 16 vCPUs (Intel Xeon).", "melt, quench and vibrations of the glass with PET-MAD, 6 runs (95 atoms): 1,280 to 1,773 s each on 4 vCPUs (AMD EPYC).", "r²SCAN relaxation of the glass in our DFT code, 6 runs (95 atoms): 160 to 521 s each on 16 vCPUs (AMD EPYC, Intel Xeon).", "levels of the glass in our DFT code, once with HSE06 and twice with dielectric-dependent PBE0, 6 runs (95 atoms): 225 to 435 s each on 16 vCPUs (AMD EPYC, Intel Xeon).", "melt and quench of the insulator on the channel with PET-MAD, 10 runs (277 atoms): 1,149 to 1,842 s each on 16 vCPUs (AMD EPYC).", "r²SCAN relaxation of the stack in our DFT code, 10 runs (367 atoms): 485 to 1,009 s each on 16 vCPUs (AMD EPYC, Intel Xeon)."]}